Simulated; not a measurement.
{"formula": "RbMnNpO6", "space_group": "P312", "property": "magnetic ground state among collinear orders", "method": {"name": "r²SCAN", "program": "dft", "known_error": "On insulators without a U in our tests, it told rightly whether a magnet has a net moment or is an antiferromagnet in 124 of 135, missed measured ordered moments by 0.4 μB on average, and gave an order to 9 of 22 that really have none."}, "notes": ["The moments are spins alone, and a site's is that within a sphere whose radius is about 0.4 of its atom's shortest bond.", "The values with spin–orbit coupling rest on a further run, with no atom moved and the spins started along c. All the others leave it out.", "With spin–orbit coupling a gap in r²SCAN is usually too narrow, so it needn't be nearer the real one than the gap without.", "The nearest spins form triangles, whose three spins can't all be opposed. So a non-collinear order, which this search leaves out, may be lower."], "caution": "Some of these results are doubtful; see the notes after them.", "values": {"magnetic_order": "antiferromagnetic", "kind_of_order_is_decided_in_this_method": true, "net_moment_μB_per_formula_unit": 0.0, "site_moments_μB": {"Mn": [2.42, -2.42], "Np": [0.03, -0.03]}, "with_spin_orbit": {"sizes_of_spin_moments_μB": {"Mn": 2.42}}, "without_it_on_the_same_k_points": {"sizes_of_spin_moments_μB": {"Mn": 2.42}}, "list_of_orders": [{"order": "the ground state's order (spins opposed in 2/3 of the Mn–Mn pairs at 5.24 Å and all at 6.30 Å)", "energy_meV_per_magnetic_atom": -2.2}, {"order": "spins opposed in 2/3 of the Mn–Mn pairs at 5.24 Å and none at 6.30 Å", "energy_meV_per_magnetic_atom": -2.2}, {"order": "parallel spins", "energy_meV_per_magnetic_atom": 0}, {"order": "spins opposed in none of the Mn–Mn pairs at 5.24 Å and all at 6.30 Å", "energy_meV_per_magnetic_atom": 0.0}]}, "structure": {"cell": {"a": 5.241, "c": 6.304}, "sites": [["Rb", "1a", 0, 0, 0], ["Mn", "1d", "1/3", "2/3", 0.5], ["Np", "1f", "2/3", "1/3", 0.5], ["O", "6l", 0.0162, 0.3866, 0.6679]], "relaxed_in": "r²SCAN", "starting_structure": "a calculated one from the Alexandria database"}, "ground_state": {"method": "r²SCAN", "program": "dft", "energy_above_hull_meV_per_atom": 102}, "notes_on_the_results": {"notes": ["By their coarse meshes of k-points, the list's energies can be several meV off.", "Spins are opposed in 2/3 of the Mn–Mn pairs at 5.24 Å and in all at 6.30 Å. The spins form alternating (101) layers, 3.7 Å apart.", "This is the lowest state found from five collinear starts. The list's distances and energies, per Mn, are from rougher runs with fewer k-points, on the structure relaxed from parallel spins. With the full k-points, and relaxed only where that promised a gain, this state lies 2.1 meV per Mn below parallel spins. Relaxing this order promised next to no gain, so its structure is the one to which the parallel start relaxed. The list leaves out the state without moments, which lies at +2103.", "Without a U, the gap in r²SCAN of a compound with moments on an open d shell can be several times too narrow."]}}